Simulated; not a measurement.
{"formula": "ZnCoSnF6", "space_group": "P312", "property": "band gap and magnetic moments under pressure", "method": {"name": "r²SCAN+U (U = 2.3 eV on Co), from cells of slightly less and more volume with the shape and atoms relaxed, at 0 K", "program": "dft", "known_error": "In our tests of r²SCAN on nine mostly stiff crystals without moments, the gap's dE/d ln V was on average 1.0 eV from the measured one and its dE/dP 7 meV per GPa, though a soft crystal's error per GPa can be many times that, and those tests say nothing of a magnet's slopes."}, "notes": ["The slopes leave out spin–orbit coupling, which can change them.", "The remaining notes are on the crystal's structure and ground state.", "In our tests on five chlorides and bromides, the gap in r²SCAN with a U was up to 1.5 eV too narrow. We have tested no fluoride, whose gap may be several eV too narrow.", "r²SCAN+U can choose the wrong magnetic order, or give one to a crystal that really has none."], "caution": "The crystal's structure or ground state is in some doubt; see the notes after the results.", "values": {"gap_slope_with_pressure_meV_per_GPa": -82.3, "gap_slope_with_log_volume_eV": 6.09, "least_direct_gap_slope_with_log_volume_eV": 6.28, "log_moment_slope_with_log_volume": 0.0, "hydrostatic_bulk_modulus_GPa": 74.0}, "structure": {"cell": {"a": 5.366, "c": 5.081}, "sites": [["Zn", "1a", 0, 0, 0], ["Co", "1c", "1/3", "2/3", 0], ["Sn", "1f", "2/3", "1/3", 0.5], ["F", "6l", 0.0252, 0.3317, 0.7851]], "relaxed_in": "r²SCAN+U (U = 2.3 eV on Co)", "starting_structure": "a calculated one from the Alexandria database"}, "ground_state": {"method": "r²SCAN+U", "program": "dft", "energy_above_hull_meV_per_atom": 56, "band_gap_eV": 3.46, "band_gap_with_spin_orbit_eV": 3.44, "magnetic_order": "antiferromagnetic", "kind_of_order_is_decided_in_this_method": false}, "notes_on_the_results": {"notes": ["With 2% less and more volume (steps of 0.02 in ln V), and the shape and atoms relaxed, in the same magnetic order, the pressure changes by +1.53 and −1.43 GPa, which is a bulk modulus of 74.0 GPa. Each 1% of volume changes a by 0.15% and c by 0.70%.", "The r²SCAN+U gap changes by −123 meV when squeezed and by +120 meV when stretched, so dE/d ln V is 6.09 eV and dE/dP is −82.3 meV per GPa.", "The least direct gap changes by −126 meV when squeezed and by +125 meV when stretched, so its dE/d ln V is 6.28 eV and its dE/dP is −84.9 meV per GPa.", "The integral of the spin density's size, which is 0.34 μB per atom, changes by 0.00% when squeezed and by 0.00% when stretched, so d ln m/d ln V is 0.00.", "The remaining notes are on the crystal's structure and ground state.", "The magnetic order is undecided, since the lowest states are too close to rank with confidence.", "The gap depends on the order: in r²SCAN+U and on the same k-points, another state, with a net moment of 3.0 μB per formula unit, has a gap that is 0.09 eV narrower."]}, "run_times": {"this_property": ["r²SCAN+U relaxation in a fixed cell, 9 runs (18 atoms, 168 k-points, spin-polarised): from 26 s (2 steps) to 66 s (4 steps) on 16 vCPUs, summing to 6.2 min.", "r²SCAN+U single point with band energies, 3 runs (18 atoms, 168 k-points, bands at 62 k-points, spin-polarised): 27 to 34 s each on 16 vCPUs (AMD EPYC), summing to 89 s.", "Together these used 2.0 vCPU-hours."]}}